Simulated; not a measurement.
{"formula": "GdTaO4", "space_group": "C2/c", "property": "relaxed structure and formation energy", "method": {"name": "r²SCAN", "program": "dft", "known_error": "On oxides and halides in our tests, it missed measured formation enthalpies by 0.07 eV per atom and volumes by 1% on average. Its competing phases and elements may have used one too. Put on one zero, their energies agreed within 0.13 meV per atom in nine of ten, but about one magnetic run in fifty ended in another state."}, "notes": ["A learned potential took the relaxation's first steps, and DFT finished it. No distortion of lower symmetry was looked for, except any that an order of spins or orbitals brings, so the crystal may be unstable against one.", "The values with spin–orbit coupling rest on a further run, with no atom moved and the spins started along c. All the others leave it out.", "The hull is built from a list of measured and predicted phases of these elements, in the same method. Most of those were relaxed by a learned potential and then loosely by DFT, which in a few left the potential's cell as it was.", "In our tests the cohesive energies of 22 transition metals missed by 0.4 eV per atom on average, and a compound carries its elements' errors in proportion.", "A label such as O1 counts that element's sites, in the structure's order.", "The formation energy is relative to ferromagnetic hcp Gd, bcc Ta and O₂ molecules.", "In a wide-gap oxide of Ti, V, Nb, Ta, Mo or W, the gap in r²SCAN is typically 0 to 15% below the measured edge of absorption, by our tests.", "r²SCAN can choose the wrong magnetic order, or give one to a crystal that really has none."], "values": {"formation_energy_eV_per_atom": -3.507, "energy_above_hull_meV_per_atom": 0, "cohesive_energy_eV_per_atom": 7.4, "band_gap_eV": 4.59, "gap_is_direct": false, "least_direct_gap_eV": 4.79, "density_g_per_cm3": 8.81, "volume_Å3_per_atom": 12.64, "magnetic_order": "antiferromagnetic", "kind_of_order_is_decided_in_this_method": true, "net_moment_μB_per_formula_unit": 0.0, "formation_energy_with_spin_orbit_eV_per_atom": -3.504, "band_gap_with_spin_orbit_eV": 4.58, "dimensions_of_bonding": 3, "is_polar": false, "nearest_neighbours_Å": {"Ta–O": 1.86, "Gd–O": 2.33}, "neighbours": {"Gd": "8 O at 2.33 to 2.49 Å", "Ta": "6 O (2 at 1.86, 2 at 1.94 and 2 at 2.35 Å) [2 more O at 3.15 Å]", "O1": "1 Ta at 1.86 Å and 2 Gd at 2.33 and 2.40 Å", "O2": "2 Ta at 1.94 and 2.35 Å and 2 Gd at 2.38 and 2.49 Å"}, "shortest_distances_of_other_pairs_Å": {"Ta–Ta": 3.38, "Gd–Ta": 3.54, "Gd–Gd": 3.77}, "lowest_mixture_of_other_formulas": [{"formula": "GdTa3O9", "space_group": "P2_1/m", "share_of_atoms": 0.542, "formation_energy_eV_per_atom": -3.294, "structure_is_from": "the Materials Project"}, {"formula": "Gd3TaO7", "space_group": "C222_1", "share_of_atoms": 0.458, "formation_energy_eV_per_atom": -3.632, "structure_is_from": "the Materials Project"}], "energy_above_that_mixture_meV_per_atom": -58}, "measured": ["The measured Weiss temperature is −2.77 K, fitted from 50 to 300 K, by magnetic susceptibility, on a polycrystal (Kelly et al., arXiv:2203.01658, 2022).", "The measured effective moment of the f ion is 8.07 μB, fitted from 50 to 300 K, from a Curie–Weiss fit, on a polycrystal (Kelly et al., arXiv:2203.01658, 2022).", "Measured: saturation moment per atom 1.147 μB (powder, saturating magnetisation at 2 K and 9 T).", "Measured on GdTaO4 (P2/c): volume 12.61 Å³/atom (diffraction)."], "structure": {"cell": {"a": 7.053, "b": 11.089, "c": 5.087, "beta": 130.35}, "sites": [["Gd", "4e", 0, 0.1317, 0.25], ["Ta", "4e", 0, 0.6006, 0.25], ["O", "8f", 0.1547, 0.2916, 0.6608], ["O", "8f", 0.2394, 0.4685, 0.2074]], "relaxed_in": "r²SCAN", "before_relaxation": {"source": "a calculated one from the Materials Project", "space_group": "C2/c", "cell": {"a": 7.055, "b": 11.075, "c": 5.088, "beta": 130.25}, "sites": [["Gd", "4e", 0, 0.1321, 0.25], ["Ta", "4e", 0, 0.6003, 0.25], ["O", "8f", 0.155, 0.2911, 0.661], ["O", "8f", 0.2389, 0.4686, 0.2094]]}}, "notes_on_the_results": {"notes": ["Through its 8 O, Gd shares edges with 4 Gd and 4 Ta, and corners with 4 Ta. Through its 6 O, Ta shares edges with 4 Gd and 2 Ta, and corners with 4 Gd.", "Another structure of this formula, one from the Materials Project in space group P2/c, lies 5 meV per atom below the crystal, which counts as a tie, and has nearly the same volume.", "The relaxed crystal is itself among the listed phases, one from the Materials Project, and the Materials Project or the COD lists a sample in its space group.", "The band gap is indirect, from Γ to a point near k = (0.08, 0.02, 0.37). The least direct gap lies at a point near k = (0, 0.85, 0). Here k is in the reciprocal axes of the conventional cell."]}, "run_times": {"relaxation_and_ground_state": ["r²SCAN single point, 8 runs (spin-polarised): from 6 s (12 atoms, 60 k-points) to 31 s (12 atoms, 288 k-points) on 4 vCPUs (AMD EPYC), summing to 2.1 min.", "r²SCAN single point, 7 runs (spin-polarised): from 7 s to 9 s (both of those: 24 atoms, 30 k-points, light settings) on 16 vCPUs (AMD EPYC), summing to 55 s.", "r²SCAN relaxation (12 atoms, 60 k-points, spin-polarised, 6 steps): 34 s on 4 vCPUs (Intel Xeon Platinum 8488C).", "r²SCAN single point with band energies, 4 runs (12 atoms, spin-polarised): from 13 s (45 k-points, bands at 13 k-points) to 1.9 min (288 k-points, bands at 27 k-points) on 4 vCPUs, summing to 3.7 min.", "r²SCAN+SOC single point with band energies (12 atoms, 45 k-points, bands at 13 k-points): 3.8 min on 4 vCPUs (Intel Xeon 6975P-C).", "Together these used 55 vCPU-minutes."]}}